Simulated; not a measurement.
{"series": "The Ni–Al system", "what_changes": "the share of Al, and with it the structure", "about": "These values are gathered from the members' own records, and the series may have further members that aren't given here. A pair of members is compared in the methods that have both. The methods disagree on it if two put it in opposite orders, each by more than any stated margin, and it's otherwise too close to tell if one is within that margin. Signs are counted likewise. A percentage is null where the mean size is within the margin. Agreement between methods doesn't show that they're right.", "quantities": [{"quantity": "the mean ρλ at 295 K, in 1e-16 Ω m²", "methods_and_checks": ["Plane-wave PAW DFT in our DFT code, on perfect crystals, each at its functional's own 0 K lattice."], "members": [{"member": "Cu (fcc), as the reference", "r²SCAN": 6.57, "PBEsol": 6.52, "RPBE": 6.92, "r²SCAN with spin–orbit coupling": 6.58, "LAK": 6.59, "TASK": 6.57, "HSE06": 6.58, "r²SCAN in VASP": 6.57}, {"member": "Ni (fcc)"}, {"member": "Ni3Al (L12)"}, {"member": "Ni5Al3 (space group Cmmm)", "note": "In HSE06 the program warned of a possible lower state, with a gap or unpaired spins, though true metals can get that warning too. A search of the primitive cell found one 7.9 meV an atom lower, with moments of up to 0.64 µB. All other HSE06 values here are of the higher state. In HSE06 the lower one's mean ρλ is 11.6e-16 Ω m², or 0.904 times the higher one's. Hybrids tend to overstate metals' magnetism, and no finer mesh was tried, so the real crystal may have no such state.", "r²SCAN": 12.6, "PBEsol": 12.4, "RPBE": 12.9, "r²SCAN with spin–orbit coupling": 12.6, "LAK": 12.8, "TASK": 12.6, "HSE06": 12.8}, {"member": "NiAl (CsCl type)", "r²SCAN": 7.29, "PBEsol": 7.25, "RPBE": 7.51, "r²SCAN with spin–orbit coupling": 7.28, "LAK": 7.3, "TASK": 7.34, "HSE06": 7.26, "r²SCAN in VASP": 7.28}, {"member": "Ni2Al3 (D513)", "note": "In HSE06 the program warned of a possible lower state, with a gap or unpaired spins, though true metals can get that warning too. A search of the primitive cell found none.", "r²SCAN": 14.3, "PBEsol": 13.5, "RPBE": 14.0, "r²SCAN with spin–orbit coupling": 14.3, "LAK": 14.7, "TASK": 14.7, "HSE06": 13.5}, {"member": "Al3Ni (space group Pnma)", "note": "In HSE06 the program warned of a possible lower state, with a gap or unpaired spins, though true metals can get that warning too. A search of the primitive cell found none.", "r²SCAN": 15.2, "PBEsol": 14.8, "RPBE": 15.1, "r²SCAN with spin–orbit coupling": 15.3, "LAK": 15.4, "TASK": 15.9, "HSE06": 15.1}]}, {"quantity": "the bulk's mean phonon-limited resistivity at 295 K, in µΩ cm", "methods_and_checks": [{"for": ["Cu (fcc), as the reference", "Ni (fcc)"], "about": "Plane-wave PAW DFT in our DFT code, on perfect crystals, each at its functional's own 0 K lattice. The linearised Boltzmann equation was solved with harmonic phonons and their couplings from density-functional perturbation theory. It leaves out thermal expansion, anharmonicity, defects, and scattering by other electrons or by spins. A mean resistivity is that of the mean conductivity. A mean free path is the Fermi surface's ρλ over the resistivity, unless it's weighted by the current. This method passed its lab check on elemental metals. At room temperature the main method differed from the measured phonon-limited resistivities of 7 nonmagnetic cubic metals by 8% on average (6 too low), and gave no value for one hexagonal one. In the one magnet, whose scattering by spins it leaves out, it was 55% too low. It differed from less certain values for Ru by 13% on average (all too low)."}, {"for": ["Ni3Al (L12)", "Ni5Al3 (space group Cmmm)", "NiAl (CsCl type)", "Ni2Al3 (D513)", "Al3Ni (space group Pnma)"], "about": "Plane-wave PAW DFT in our DFT code, on perfect crystals, each at its functional's own 0 K lattice. The linearised Boltzmann equation was solved with harmonic phonons and their couplings from density-functional perturbation theory. It leaves out thermal expansion, anharmonicity, defects, and scattering by other electrons or by spins. A mean resistivity is that of the mean conductivity. A mean free path is the Fermi surface's ρλ over the resistivity, unless it's weighted by the current. This method missed its lab check. At room temperature the main method differed from the measured phonon-limited resistivities of 10 compounds by a factor of 1.6 on average (7 too low). Studies of one compound can differ by 70%. It differed from 16 less certain values, most of which include defects' resistance, by a factor of 1.9 on average (15 too low)."}], "members": [{"member": "Cu (fcc), as the reference", "r²SCAN": 1.66, "PBEsol": 1.62, "RPBE": 1.87}, {"member": "Ni (fcc)"}, {"member": "Ni3Al (L12)"}, {"member": "Ni5Al3 (space group Cmmm)", "r²SCAN": 12.6, "PBEsol": 12.9, "RPBE": 14.8}, {"member": "NiAl (CsCl type)", "r²SCAN": 5.29, "PBEsol": 5.34, "RPBE": 6.0}, {"member": "Ni2Al3 (D513)", "r²SCAN": 4.89, "PBEsol": 5.09, "RPBE": 5.71}, {"member": "Al3Ni (space group Pnma)", "r²SCAN": 13.6, "PBEsol": 12.6, "RPBE": 13.8}]}, {"quantity": "the mean resistivity of a 10 nm square line with diffuse walls at 295 K, in µΩ cm", "methods_and_checks": ["Plane-wave PAW DFT in our DFT code, on perfect crystals, each at its functional's own 0 K lattice. Each film or square line is a flawless single crystal at 295 K, with the bulk's bands, and with walls that are assumed to scatter every electron diffusely. Grain boundaries, liners, surface states and confinement are left out, so the narrowest widths only show that model's limit. It's solved in the relaxation-time approximation, in which each state takes the transport time of the nearest patch of the Fermi surface in the bulk's full Boltzmann solution for scattering by phonons. A mean is over 192 evenly spread orientations, as for long grains in series. This model passed its lab check on elemental metals' films. With diffuse faces the main method differed from 16 measured rises in resistivity of thin single-crystal films, of 6 elemental metals and nearly all from one laboratory, by 39% on average (12 too low), where our limit for passing is 50%, and gave about half of the one magnet's. It differed from 12 less certain values by a factor of 1.5 on average. An earlier study of this model missed a stricter limit on more films. Lines are unchecked. No compound has a firm check."], "members": [{"member": "Cu (fcc), as the reference", "r²SCAN": 8.12, "PBEsol": 8.03, "RPBE": 8.68}, {"member": "Ni (fcc)"}, {"member": "Ni3Al (L12)"}, {"member": "Ni5Al3 (space group Cmmm)", "r²SCAN": 26.9, "PBEsol": 26.6, "RPBE": 29.0}, {"member": "NiAl (CsCl type)", "r²SCAN": 13.4, "PBEsol": 13.4, "RPBE": 14.3}, {"member": "Ni2Al3 (D513)", "r²SCAN": 20.5, "PBEsol": 19.6, "RPBE": 20.8}, {"member": "Al3Ni (space group Pnma)", "r²SCAN": 29.8, "PBEsol": 28.5, "RPBE": 29.9}]}]}